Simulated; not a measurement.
{"material": "amorphous Y₇₁Si₂₉ oxide", "nominal_atomic_percent": {"O": 62.19, "Si": 10.96, "Y": 26.84}, "how_its_cells_were_made": "The learned potential PET-MAD-S 1.6 cooled 6 melts of about 100 atoms (starting temperature 3700 to 4200 K) at 82 to 92 K/ps, with its pressure corrected to DFT's, to 45% of their starting temperature, and then to 300 K in a few ps. VASP, in r²SCAN+rVV10 without spin, then relaxed each glass's atoms and volume at 0 K. Springs kept the hot anions from pairing. So fast a quench leaves more disorder than a real glass has, and the composition may really crystallise or unmix.", "cell": "Number 3 of 6. One cell's values scatter about the glass's.", "atoms_in_the_cell": {"O": 61, "Si": 11, "Y": 26}, "structure": {"method": "A learned potential's quench, last relaxed in r²SCAN+rVV10 by our DFT code.", "cubic_cell_side_angstrom": 10.957, "positions_angstrom": {"O": [[2.79, 4.27, 9.52], [2.09, 7.18, 1.87], [4.13, 10.4, 7.19], [3.41, 10.01, 0.24], [8.67, 5.41, 0.4], [5.25, 3.18, 4.53], [0.37, 9.74, 9.7], [8.45, 5.6, 5.65], [4.47, 5.29, 0.64], [4.64, 1.65, 9.27], [1.27, 0.34, 1.12], [8.62, 5.85, 2.95], [6.77, 7.8, 0.35], [10.3, 0.11, 7.8], [4.52, 3.93, 7.26], [1.77, 8.06, 4.49], [0.4, 5.51, 7.54], [6.15, 10.53, 0.58], [7.15, 4.3, 8.0], [9.65, 3.65, 2.24], [2.7, 4.77, 2.86], [10.76, 1.5, 9.94], [10.42, 7.49, 0.86], [2.49, 7.54, 10.12], [9.36, 7.04, 9.46], [1.29, 9.07, 7.07], [1.52, 3.06, 0.43], [1.98, 0.63, 8.85], [9.96, 7.77, 4.66], [8.76, 0.96, 1.56], [7.56, 1.62, 8.4], [5.12, 8.68, 8.96], [7.73, 2.65, 5.01], [1.93, 0.95, 5.91], [5.43, 5.86, 3.83], [8.16, 10.67, 5.02], [9.37, 3.58, 8.92], [0.17, 5.31, 10.52], [7.04, 3.92, 2.01], [2.58, 10.75, 3.31], [0.04, 1.03, 3.28], [2.65, 5.55, 5.35], [4.84, 8.16, 2.1], [8.11, 9.85, 10.22], [0.36, 5.34, 4.14], [4.57, 2.12, 1.29], [6.04, 7.1, 6.78], [7.03, 3.14, 10.37], [10.43, 2.46, 5.92], [5.82, 1.05, 5.96], [7.5, 10.05, 7.57], [0.25, 9.52, 2.61], [7.38, 7.96, 4.69], [9.14, 7.64, 6.94], [6.21, 0.99, 3.3], [4.9, 6.14, 9.0], [1.76, 3.08, 7.25], [1.61, 3.13, 4.59], [4.54, 9.25, 4.43], [7.9, 9.18, 2.07], [3.46, 7.45, 7.3]], "Si": [[0.38, 0.29, 9.04], [1.11, 10.93, 2.7], [6.27, 1.91, 4.66], [1.11, 2.33, 5.93], [7.31, 9.32, 0.55], [8.46, 4.68, 1.82], [1.86, 4.67, 4.24], [8.63, 7.27, 5.42], [9.92, 6.35, 10.81], [4.97, 7.37, 7.95], [7.82, 3.11, 8.95]], "Y": [[6.83, 1.75, 1.18], [1.41, 8.9, 0.54], [9.52, 3.94, 4.45], [2.75, 9.27, 8.65], [2.66, 9.89, 5.46], [2.78, 5.27, 7.59], [4.59, 10.34, 2.37], [2.21, 5.25, 0.54], [9.14, 10.55, 3.18], [6.27, 9.66, 5.77], [3.79, 1.69, 7.23], [0.67, 7.29, 6.16], [3.58, 7.18, 3.63], [3.01, 1.34, 10.9], [6.03, 4.88, 5.91], [5.05, 4.04, 9.59], [0.64, 3.49, 9.23], [4.81, 4.04, 2.51], [9.15, 5.56, 7.89], [8.66, 1.02, 6.61], [6.14, 10.81, 9.05], [10.66, 1.98, 1.16], [6.82, 7.23, 2.67], [4.59, 7.51, 10.93], [9.3, 9.14, 8.57], [0.13, 7.26, 2.93]]}}, "density": {"method": "The volume that VASP's r²SCAN+rVV10 gave after the learned potential's quench.", "known_error": "It was 4% from the measured density (root mean square) in 45 oxide glasses and dense films.", "g_per_cm3": 4.54}, "thermal_conductivity": {"method": "Calculated by the harmonic theory of Allen and Feldman, in r²SCAN+rVV10 without spin, by our plane-wave PAW DFT code. That relaxed the cell's atoms again at its volume, to 0.003 eV/Å, and found its force constants by perturbation theory, at 500 eV and Γ. They were interpolated to 4×4×4 wavevectors, with the long-ranged forces of the Born charges. A mode's diffusivity sums its couplings to the others by the heat flux, and we gave that sum's delta function a Gaussian's standard deviation of 1.1 meV, which is four spacings of the lower half of the modes. The modes have Bose–Einstein statistics, and the structure is frozen at every temperature. Anharmonicity, the long free paths of sound waves, any electrons' heat and a film's interfaces are left out.", "known_error": "It usually reads low, and it failed its check on films. For about 55 bulk oxide glasses at room temperature, it gave a median 0.8 of the measured value, and 0.65 to 1.1 for eight in ten. About a quarter of those were measured as diffusivities, which we multiplied by our own heat capacities. For 19 oxide and nitride films the median was 0.8 too, but that range was 0.5 to 1.6, and it predicted the changes between one laboratory's films no better than assuming none. In–Zn and In–Ga–Zn oxides read 0.45 to 0.75, and no oxide of Hf or Zr could be checked. Other temperatures are nearly unchecked, and the cold values can be much lower still, as Si₃N₄'s was at 100 K.", "at_300_k_w_per_m_k": 0.845, "along_x_y_and_z_at_300_k_w_per_m_k": [0.801, 0.835, 0.899], "by_temperature_w_per_m_k": {"100 K": 0.464, "150 K": 0.622, "200 K": 0.726, "250 K": 0.796, "300 K": 0.845, "400 K": 0.906, "500 K": 0.94, "600 K": 0.961}}, "dielectric_response": {"method": "Perturbation theory in r²SCAN+rVV10 by our DFT code, on a shifted 2×2×2 mesh, with the ions' part from the harmonic modes at Γ. One soft mode can dominate that part in a cell.", "known_error": "These weren't themselves checked against measurements. In 356 oxide cells both constants were a median 2% above those of a method in VASP, whose static constant erred by about 25% against measured oxides. That one was 1.6 to 1.8 times too high for five of nine films with much La or Zr, and only 0.4 to 0.6 of the four highest measured constants, those of Nb₂O₅, SrTa₂O₆, LaLuO₃ and a bismuth borate.", "electronic_dielectric_constant": 3.47, "static_dielectric_constant": 16.4, "mean_born_charges_e": {"O": -2.15, "Si": 3.2, "Y": 3.7}}, "run_times": ["r²SCAN+rVV10 relaxation, perturbation theory with a field and Allen–Feldman sums in our DFT code (98 atoms): 486 s on 16 vCPUs (AMD EPYC)."]}